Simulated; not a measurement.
{"formula": "Cu7Zn2Ga2", "space_group": "Imm2", "property": "Bader charges", "method": {"name": "r²SCAN, with Bader's analysis of the density", "program": "our DFT code", "known_error": "In our tests on over 100 crystals, our DFT code's and VASP's mean charges of an element differed by 0.01 e in the median, and by about 0.3 e at most, in perchlorates, where our DFT code's match a calculation with all the electrons."}, "notes": ["Sites are numbered by element in the order of the structure's list, and are given only where an element's atoms differ by 0.05 e or more.", "A Bader charge is not an oxidation state: in a salt it's usually smaller, and in an alloy it also counts how the atoms share the space.", "Our own script averages the atoms' charges, and gives any maximum of the density on a bond between two like atoms of a non-metal or metalloid to those atoms.", "Electrons between the atoms, as in an electride, count as an atom's unless the density has a maximum there."], "structure": {"cell": {"a": 3.987, "b": 11.001, "c": 6.395}, "sites": [["Cu", "2a", 0, 0, 0], ["Cu", "4d", 0, 0.153, 0.2904], ["Cu", "4d", 0, 0.3506, 0.5104], ["Cu", "4d", 0, 0.3583, 0.0987], ["Zn", "2a", 0, 0, 0.5897], ["Zn", "2b", 0, 0.5, 0.7944], ["Ga", "4d", 0, 0.2031, 0.8102]], "relaxed_in": "r²SCAN", "starting_structure": "a calculated one from the Alexandria database"}, "values": {"mean_charges_e": {"Cu": -0.09, "Zn": 0.15, "Ga": 0.15}, "charges_of_unlike_sites_e": {"Cu1": -0.08, "Cu2": -0.05, "Cu3": -0.1, "Cu4": -0.12, "Zn1": 0.12, "Zn2": 0.18}, "mean_basin_volumes_Å3": {"Cu": 12.7, "Zn": 12.5, "Ga": 13.2}}, "ground_state": {"method": "r²SCAN", "program": "our DFT code", "energy_above_hull_meV_per_atom": 70, "magnetic_order": "none"}, "run_times": {"this_property": ["Our DFT code, r²SCAN single point with Bader charges (11 atoms, 648 k-points): 2.7 min on 4 vCPUs (Intel Xeon)."]}}